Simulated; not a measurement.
{"formula": "Y2Ni3Zn", "space_group": "P6_3/mmc", "property": "orbital make-up of the electronic states", "method": {"name": "r²SCAN, with Löwdin's projections of the states", "program": "our DFT code", "known_error": "In our tests on 61 crystals, our DFT code and VASP agreed within 0.05 eV on a centre and 1 point on a share nine times in ten, but another choice of orbitals often changes a share by 10 to 60% of itself, and typically moves a centre by 0.1 eV, or by 0.3 for an early metal's d and 0.7 for a metal's p."}, "notes": ["Our DFT code projects the states on free atoms' orbitals, made orthogonal by Löwdin's method, and our own script averages over energy, so counts and shares are approximate.", "A shell's centre is the mean energy of the middle 80% of its filled states, over all its element's atoms, and its marks are the means around their 10% and 90% points. Its count includes its share of the bonds, so a formally empty shell has one too.", "In our tests against measurement (in arXiv:1505.05245 and arXiv:2007.11150), r²SCAN put the d states of Zn and Cd 1.6 to 3.2 eV too high.", "Energies are from the Fermi level, and states are counted down to −12 eV, or −17 for Y 4d and Zn 3d. A shell may have gaps between its marks, so its centre is a mean and needn't be a level. Weight in a distant band can pull a mark far out, and the centre too.", "Densities of states are of both spins, and are converged to about 5%, except beside narrow peaks and in dips. Those at the Fermi level are averaged over about 0.1 eV, so beside a steep edge they take in its tail.", "The rest of the states lies in shells that aren't named, such as most elements' outer s, or in no orbital, as between the atoms. Most metals' empty p shells aren't projected on, so their neighbours' counts and shares take in part of that weight.", "The d shell of Y is wide enough to take in part of the neighbours' states, so its weight in the filled states and at the Fermi level can be too high."], "values": {"filled_shells": {"Y 4d": {"electrons_per_atom": 2.4, "centre_eV": -2.37, "lower_mark_eV": -5.0, "upper_mark_eV": -0.5}, "Ni 3d": {"electrons_per_atom": 8.9, "centre_eV": -1.91, "lower_mark_eV": -2.9, "upper_mark_eV": -1.0}, "Zn 3d": {"electrons_per_atom": 9.9, "centre_eV": -7.39, "lower_mark_eV": -7.5, "upper_mark_eV": -7.3}}, "states_at_the_fermi_level_per_eV_per_atom": 0.55, "mean_states_per_eV_per_atom_in_ranges_from_the_fermi_level": {"−1.5 to 0 eV": 1.14, "−0.3 to 0 eV": 0.53, "0 to 0.3 eV": 0.62, "0 to 1.5 eV": 0.76}, "shares_at_the_fermi_level_percent": {"Ni 3d": 38, "Y 4d": 36, "the rest": 26}, "states_at_the_fermi_level_per_eV_per_atom_of_its_element": {"Y 4d": 0.59, "Ni 3d": 0.42, "Zn 3d": 0.012}}, "structure": {"cell": {"a": 5.213, "c": 8.103}, "sites": [["Y", "4f", "1/3", "2/3", 0.0598], ["Ni", "6h", 0.8329, 0.6658, 0.25], ["Zn", "2a", 0, 0, 0]], "relaxed_in": "r²SCAN", "starting_structure": "a calculated one from the Alexandria database"}, "ground_state": {"method": "r²SCAN", "program": "our DFT code", "energy_above_hull_meV_per_atom": 44, "magnetic_order": "none"}, "notes_on_the_results": {"notes": ["Within 1.5 eV of the Fermi level the density of states, per eV and atom and averaged over about 0.1 eV, is highest (2.77) at −1.15 eV. It stays above half of that from −2.88 to −0.98 eV, which reaches beyond those 1.5 eV. Within 1.5 eV of the Fermi level it is lowest (0.48) at −0.35 eV."]}, "run_times": {"this_property": ["Our DFT code, r²SCAN single point with density of states (12 atoms, 320 k-points, 1,800-point k-mesh for the density of states): 24 s on 16 vCPUs (Intel Xeon)."]}}